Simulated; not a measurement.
{"formula": "Ni3VSeS3", "space_group": "R3m", "property": "magnetic ground state among collinear orders", "method": {"name": "r²SCAN", "program": "dft", "known_error": "On metals of V to Ni other than oxides and halides in our tests, it told rightly whether a magnet has a net moment or is an antiferromagnet in 82 of 96, made strong magnets' net moments 14% too large on average, and gave moments to 13 of 22 that have no magnetic order. Its competing phases and elements may have used any of our builds. Put on one zero, their energies agreed within 0.13 meV per atom in nine of ten, but about one magnetic run in fifty ended in another state."}, "notes": ["The moments are spins alone, and a site's is that within a sphere whose radius is about 0.4 of its atom's shortest bond.", "Moments that are too large can reverse the polarisation's sign, as they do in iron.", "In our tests r²SCAN made most magnetic metals' net moments too large, a few by over half. A weak moment can be several times too large, and even a large one may not be real.", "Without a U, r²SCAN can turn an insulating sulfide or selenide with moments into a metal, as r²SCAN did GaV₄S₈ in our tests, though most such metals had no gap in HSE06 either."], "caution": "Some of these results are doubtful; see the notes after them.", "structure": {"cell": {"a": 7.516, "c": 9.056}, "sites": [["Ni", "9b", 0.1628, 0.8372, 0], ["V", "3a", 0, 0, 0.1708], ["Se", "3a", 0, 0, 0.4281], ["S", "9b", 0.1748, 0.8252, 0.7542]], "relaxed_in": "r²SCAN", "starting_structure": "a calculated one from the Open Quantum Materials Database"}, "values": {"magnetic_order": "ferromagnetic", "kind_of_order_is_decided_in_this_method": true, "net_moment_μB_per_formula_unit": 2.95, "magnetisation_T": 0.23, "site_moments_μB": {"Ni": 0.76, "Se": 0.1, "S": 0.09}, "spin_polarisation_at_fermi_level_percent": -68, "list_of_orders": [{"order": "parallel spins", "energy_meV_per_magnetic_atom": 0}, {"order": "spins opposed in none of the Ni–Ni pairs at 3.67 Å, 1/3 at 3.72 Å and 1/3 at 5.29 Å", "energy_meV_per_magnetic_atom": 23}, {"order": "spins opposed in 2/3 of the Ni–Ni pairs at 3.67 Å, 1/3 at 3.72 Å and 1/3 at 5.29 Å (0.4 to 0.7 μB on Ni)", "energy_meV_per_magnetic_atom": 23}, {"order": "spins opposed in 2/3 of the Ni–Ni pairs at 3.67 Å, 2/3 at 3.72 Å and 2/3 at 5.29 Å (0.5 μB on Ni)", "energy_meV_per_magnetic_atom": 43}]}, "ground_state": {"method": "r²SCAN", "program": "dft", "energy_above_hull_meV_per_atom": 12}, "notes_on_the_results": {"notes": ["By their coarse meshes of k-points, the list's energies can be several meV off.", "The polarisation is averaged over about 0.1 eV, and is negative since it favours the minority spin.", "This is the lowest state found from 13 collinear starts. The list's distances and energies, per Ni, are from rougher runs with fewer k-points, on the structure relaxed from parallel spins. With the two compared states relaxed and with the full k-points, the best other state lies 22 meV per Ni higher. The list leaves out further states, from +44 up.", "It isn't a half-metal: the majority spin has a gap of 1.28 eV, but the Fermi level lies 0.11 eV below it."]}}